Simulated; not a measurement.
{"formula": "Hf2VPd4As4", "space_group": "Pm", "property": "relaxed structure and formation energy", "method": {"name": "r²SCAN", "program": "dft", "known_error": "On magnetic metals in our tests, it missed measured formation enthalpies by 0.08 eV per atom and volumes by 2% on average. Its competing phases and elements may have used any of our builds. Put on one zero, their energies agreed within 0.13 meV per atom in nine of ten, but about one magnetic run in fifty ended in another state."}, "notes": ["A learned potential took the relaxation's first steps, and DFT finished it. No distortion of lower symmetry was looked for, except any that an order of spins or orbitals brings, so the crystal may be unstable against one.", "The values with spin–orbit coupling rest on a further run, with no atom moved and the spins started along c. All the others leave it out.", "The hull is built from a list of measured and predicted phases of these elements, in the same method. Most of those were relaxed by a learned potential and then loosely by DFT, which in a few left the potential's cell as it was.", "In our tests the cohesive energies of 22 transition metals missed by 0.4 eV per atom on average, and a compound carries its elements' errors in proportion.", "The states at the Fermi level are averaged over about 0.1 eV.", "A label such as Hf1 counts that element's sites, in the structure's order.", "Our list of phases has no other structure of this formula, so none was compared.", "r²SCAN can give a metal moments that are too large, or that the real one lacks, and can choose the wrong order."], "caution": "Some of these results are doubtful; see the notes after them.", "structure": {"cell": {"a": 6.395, "b": 3.897, "c": 7.648, "beta": 90.8}, "sites": [["Hf", "1a", 0, 0, 0], ["Hf", "1b", 0.0866, 0.5, 0.3799], ["V", "1a", 0.5077, 0, 0.8657], ["Pd", "1a", 0.3975, 0, 0.2609], ["Pd", "1a", 0.9073, 0, 0.6303], ["Pd", "1b", 0.1829, 0.5, 0.7523], ["Pd", "1b", 0.6909, 0.5, 0.1224], ["As", "1a", 0.325, 0, 0.5767], ["As", "1a", 0.7975, 0, 0.3161], ["As", "1b", 0.2938, 0.5, 0.0622], ["As", "1b", 0.7543, 0.5, 0.8011]], "relaxed_in": "r²SCAN", "before_relaxation": {"source": "a calculated one from the Open Quantum Materials Database", "space_group": "Pm", "cell": {"a": 6.384, "b": 3.911, "c": 7.681, "beta": 90.72}, "sites": [["Hf", "1a", 0, 0, 0], ["Hf", "1b", 0.087, 0.5, 0.3809], ["V", "1a", 0.5074, 0, 0.8715], ["Pd", "1a", 0.3948, 0, 0.2626], ["Pd", "1a", 0.9037, 0, 0.6323], ["Pd", "1b", 0.1844, 0.5, 0.7508], ["Pd", "1b", 0.6913, 0.5, 0.1263], ["As", "1a", 0.3331, 0, 0.5807], ["As", "1a", 0.7971, 0, 0.3186], ["As", "1b", 0.2953, 0.5, 0.0607], ["As", "1b", 0.7488, 0.5, 0.8027]]}}, "values": {"formation_energy_eV_per_atom": -0.714, "energy_above_hull_meV_per_atom": 37, "cohesive_energy_eV_per_atom": 4.83, "band_gap_eV": 0.0, "states_at_fermi_level_per_eV_per_atom": 0.28, "unenhanced_sommerfeld_coefficient_mJ_per_K2_per_mol_of_atoms": 0.66, "density_g_per_cm3": 9.87, "volume_Å3_per_atom": 17.33, "magnetic_order": "ferromagnetic", "kind_of_order_is_decided_in_this_method": false, "net_moment_μB_per_formula_unit": 1.39, "formation_energy_with_spin_orbit_eV_per_atom": -0.711, "band_gap_with_spin_orbit_eV": 0.0, "states_at_fermi_level_with_spin_orbit_per_eV_per_atom": 0.28, "dimensions_of_bonding": 3, "is_polar": true, "nearest_neighbours_Å": {"Pd–As": 2.46, "V–As": 2.49, "Hf–As": 2.73}, "neighbours": {"Hf1": "5 As (2 at 2.74, 1 at 2.76 and 2 at 2.92 Å), 6 Pd at 2.88 to 3.21 Å, 2 V at 3.30 and 3.42 Å and 2 Hf at 3.54 Å", "Hf2": "5 As (2 at 2.73, 1 at 2.78 and 2 at 2.89 Å), 6 Pd at 2.91 to 3.18 Å and 2 Hf at 3.54 Å", "V": "5 As (1 at 2.49, 2 at 2.56 and 2 at 2.83 Å), 6 Pd at 2.97 to 3.15 Å and 2 Hf at 3.30 and 3.42 Å", "Pd1": "4 As (1 at 2.47, 2 at 2.55 and 1 at 2.59 Å), 2 Pd at 2.91 Å, 3 Hf (2 at 2.94 and 1 at 3.21 Å) and 1 V at 3.11 Å", "Pd2": "4 As (1 at 2.49, 2 at 2.55 and 1 at 2.71 Å), 2 Pd at 2.78 Å, 3 Hf (1 at 2.88 and 2 at 2.97 Å) and 1 V at 3.15 Å [PdAs₄ tetrahedron, angles 97 to 118°]", "Pd3": "4 As (1 at 2.46, 2 at 2.54 and 1 at 2.77 Å), 2 Pd at 2.78 Å, 3 Hf (1 at 2.91 and 2 at 2.97 Å) and 2 V at 2.97 Å [PdAs₄ tetrahedron, uneven bonds, angles 98 to 116°]", "Pd4": "4 As (1 at 2.50, 2 at 2.53 and 1 at 2.57 Å), 2 Pd at 2.91 Å, 3 Hf (2 at 2.94 and 1 at 3.18 Å) and 2 V at 2.99 Å", "As1": "4 Pd (1 at 2.47, 2 at 2.54 and 1 at 2.71 Å), 1 V at 2.49 Å and 2 Hf at 2.89 Å", "As2": "4 Pd (1 at 2.49, 2 at 2.53 and 1 at 2.59 Å) and 3 Hf (2 at 2.73 and 1 at 2.76 Å)", "As3": "4 Pd (1 at 2.46, 2 at 2.55 and 1 at 2.57 Å), 3 Hf (2 at 2.74 and 1 at 2.78 Å) and 2 V at 2.83 Å", "As4": "4 Pd (1 at 2.50, 2 at 2.55 and 1 at 2.77 Å), 2 V at 2.56 Å and 2 Hf at 2.92 Å"}, "shortest_distances_of_other_pairs_Å": {"V–V": 3.9}, "lowest_mixture_of_other_formulas": [{"formula": "Hf3Pd4As4", "space_group": "Pm", "share_of_atoms": 0.565, "formation_energy_eV_per_atom": -0.847, "structure_is_from": "OQMD"}, {"formula": "HfPd5As", "space_group": "P4/mmm", "share_of_atoms": 0.194, "formation_energy_eV_per_atom": -0.684, "structure_is_from": "Alexandria"}, {"formula": "VAs", "space_group": "Cmcm", "share_of_atoms": 0.182, "formation_energy_eV_per_atom": -0.658, "structure_is_from": "the Materials Project"}, {"formula": "PdAs2", "space_group": "Pa-3", "share_of_atoms": 0.059, "formation_energy_eV_per_atom": -0.345, "structure_is_from": "the Materials Project"}], "energy_above_that_mixture_meV_per_atom": 37}, "notes_on_the_results": {"notes": ["Through its 5 As, Hf1 shares edges with 4 Hf, 2 V and 6 Pd, and corners with 4 V and 8 Pd. Through its 5 As, Hf2 shares edges with 4 Hf and 6 Pd, and corners with 4 V and 8 Pd. Through its 5 As, V shares edges with 2 Hf, 2 V and 6 Pd, and corners with 8 Hf and 8 Pd. Through its 4 As, each Pd shares edges with 3 Hf, 1 to 2 V and 2 Pd, and corners with 3 to 5 Hf, 0 to 3 V and 8 Pd (Pd–As–Pd 100 to 130°).", "The formation energy is relative to hcp Hf, bcc V, fcc Pd (ferromagnetic in r²SCAN, unlike the real metal; the moments lower that metal by about 10 meV per Pd atom) and black As (not its usual form).", "The magnetic order is undecided, since the lowest states are too close to rank with confidence."]}, "run_times": {"relaxation_and_ground_state": ["The learned potential PET-OMat, first guess at the structure, which DFT may not use (11 atoms): 11 s on 4 vCPUs (AMD EPYC).", "r²SCAN single point, 2 runs (11 atoms): 24 s (54 k-points, spin-polarised) and 32 s (240 k-points, light settings) on 4 vCPUs (AMD EPYC).", "r²SCAN single point, 15 runs (spin-polarised): from 18 s (11 atoms, 240 k-points, light settings) to 1.7 min (44 atoms, 60 k-points, light settings) on 16 vCPUs (AMD EPYC), summing to 11 min.", "r²SCAN relaxation (11 atoms, 200 k-points, spin-polarised, 6 steps): 41 s on 16 vCPUs (AMD EPYC).", "r²SCAN single point with band energies (11 atoms, 448 k-points, bands at 335 k-points, spin-polarised): 94 s on 16 vCPUs (AMD EPYC).", "r²SCAN single point with density of states (11 atoms, 96 k-points, 768-point k-mesh for the density of states, spin-polarised): 60 s on 16 vCPUs (AMD EPYC).", "r²SCAN+SOC single point with density of states (11 atoms, 96 k-points, 768-point k-mesh for the density of states): 3.7 min on 16 vCPUs (Intel Xeon).", "Together these used 4.8 vCPU-hours."]}}